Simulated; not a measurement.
{"material": "amorphous Si₃₇Te₆₃", "family": "selector and phase-change alloys", "design": {"base": "Te", "second": "Si", "second_percent": 37, "third": null, "third_percent": 0, "fourth": null, "fourth_percent": 0}, "nominal_atomic_percent": {"Si": 37.0, "Te": 63.0}, "method": "One cell of this glass, which learned potentials quenched from the melt and DFT then relaxed. One cell's values scatter about the glass's. The melts were cooled under a load, which was chosen to bring six trial glasses near their measured densities. So fast a quench leaves more disorder than a real glass has, and the composition may really crystallise or unmix. VASP then calculated the cells in r²SCAN+rVV10 at one k-point, without spin. A cell counts as relaxed if no force is over 0.15 eV/Å. A learned potential proposes how the ions follow a strain or a field, and directions in which it slides are pinned. That can leave one cell's modulus a fifth too high. The moduli are Voigt's averages, an upper bound. Neighbours are counted within 0.4 Å of the sum of their covalent radii but not across four-membered rings, and their means are over the atoms. The mean bond length averages each kind of bond's median. The formation energy is from the elements' crystals and molecules, whose runs had their own cutoff and k-meshes, with no correction. The electrons' responses are plain r²SCAN's. The spectrum is of independent electrons on a finer mesh, with the empty bands raised by HSE06's shift. Tauc's line is fitted where α is 100,000 to 400,000 per cm. The index is at 1550 nm, from that spectrum alone. The index leaves out the defects' absorption, below the Tauc gap or under 0.25 eV in r²SCAN. A nearly gapless cell's index can be a fifth from the others'.", "check_against_measurements": {"summary": "Against measurements on chalcogenide films and glasses, this method's mean error, and its root-mean-square error in a change, were: density 3% low and 4% (32 cases, and 1 with no value); Young's modulus 14% low and 20% (32 cases); index 7% high and 11% (18 cases); dielectric constant κ 4% high and 24% (8 cases, and 2 with no value); Tauc gap 22% low and 29% (27 cases). Over amorphous materials of all sorts, they were 1% high and 2% for 50 bond lengths, and 1% high and 13% for 53 coordination numbers. Between like materials the Tauc gap did no better than predicting no change. There were too few cases to judge dielectric constant κ. No formation energy or thermal conductivity was compared.", "properties": {"density": {"bar": "met", "least_change_taken_as_resolved": "10%"}, "Young's modulus": {"bar": "missed, with an error in a change of 20%, against a bar of 13% and 44% for predicting no change", "least_change_taken_as_resolved": "22%"}, "refractive index": {"bar": "missed, with an error in a change of 11%, against a bar of 3.5% and 22% for predicting no change", "least_change_taken_as_resolved": "13%"}, "mean bond length": {"bar": "missed, with an error in a change of 2.7% among films, against a bar of 2% and 22% for predicting no change", "least_change_taken_as_resolved": "4%"}, "mean coordination number": {"bar": "missed, with an error in a change of 13% (15% among films), against a bar of 10% and 69% for predicting no change", "least_change_taken_as_resolved": "17%"}}, "failed": {"Tauc gap, between like materials": "an error in a change of 29%, against a bar of 9% and 24% for predicting no change"}}, "atoms_in_the_cell": {"Si": 37, "Te": 63}, "density_g_per_cm3": 4.156, "youngs_modulus_gpa": 16.012, "mean_coordination": 2.74, "mean_bond_length_angstrom": 2.523, "formation_energy_ev_per_atom": 0.017, "bulk_modulus_gpa": 12.235, "shear_modulus_gpa": 6.246, "failures": [], "structure_from_the_learned_potential": {"cubic_cell_side_angstrom": 15.34, "positions_angstrom": {"Si": [[10.76, 7.881, 8.029], [6.72, 14.329, 13.212], [6.06, 4.036, 12.939], [4.684, 1.431, 5.369], [3.152, 13.763, 14.463], [14.196, 2.17, 14.063], [12.153, 14.259, 10.089], [3.68, 8.908, 5.333], [2.151, 10.689, 13.007], [9.817, 12.455, 2.695], [7.816, 6.231, 0.311], [1.576, 7.197, 2.716], [15.008, 5.143, 1.08], [10.137, 8.084, 2.362], [5.725, 5.954, 11.569], [4.91, 8.487, 8.157], [12.816, 8.745, 7.318], [1.282, 3.697, 8.512], [3.822, 12.324, 12.715], [12.958, 6.119, 0.421], [10.2, 0.755, 3.582], [11.62, 11.266, 9.447], [2.56, 10.606, 4.236], [4.657, 8.068, 11.916], [0.971, 13.878, 11.397], [2.66, 1.917, 6.418], [7.827, 7.737, 13.834], [13.515, 5.55, 8.727], [7.944, 2.483, 4.966], [8.812, 0.876, 11.746], [1.412, 15.055, 13.406], [2.563, 12.384, 0.987], [10.337, 9.061, 4.511], [2.175, 1.974, 13.605], [2.105, 14.13, 4.371], [15.05, 2.83, 0.784], [11.042, 9.359, 0.585]], "Te": [[12.484, 10.153, 5.248], [7.607, 7.948, 2.158], [5.527, 9.778, 10.235], [0.407, 3.374, 12.517], [6.891, 4.699, 4.354], [0.791, 13.647, 2.248], [0.787, 0.788, 5.184], [4.608, 14.572, 4.117], [0.505, 9.4, 3.395], [4.267, 2.391, 12.163], [4.319, 11.478, 2.603], [5.849, 9.824, 6.232], [8.397, 3.403, 12.009], [11.504, 12.438, 11.701], [11.134, 13.914, 4.337], [1.731, 12.21, 5.982], [1.565, 6.574, 0.232], [12.043, 5.606, 13.514], [9.041, 14.979, 13.976], [9.581, 7.125, 5.92], [2.507, 1.517, 8.921], [4.762, 3.191, 3.515], [7.91, 13.186, 1.392], [8.065, 6.926, 11.463], [5.993, 4.42, 0.115], [3.28, 13.327, 10.434], [0.011, 5.365, 3.541], [10.866, 1.138, 10.228], [1.82, 5.588, 10.107], [6.24, 11.832, 13.261], [5.427, 8.521, 14.276], [14.162, 3.14, 8.406], [11.277, 5.718, 2.392], [6.596, 1.666, 6.972], [6.779, 15.077, 10.789], [8.601, 10.833, 4.233], [14.578, 6.4, 10.807], [2.366, 4.41, 6.354], [11.331, 1.437, 1.428], [11.858, 11.561, 1.471], [9.516, 9.643, 13.911], [1.737, 10.174, 0.082], [5.133, 15.247, 15.021], [6.299, 6.437, 7.754], [9.277, 4.305, 0.925], [7.745, 0.829, 3.039], [14.306, 15.002, 14.191], [3.97, 7.131, 3.55], [14.163, 6.768, 6.626], [13.818, 10.037, 9.211], [11.842, 2.86, 13.48], [2.486, 8.198, 7.448], [9.593, 9.731, 9.259], [14.67, 14.87, 9.716], [5.052, 4.686, 9.485], [13.401, 8.551, 0.062], [10.413, 2.501, 5.427], [11.411, 13.24, 7.91], [11.052, 5.711, 9.309], [2.156, 8.426, 11.885], [15.31, 11.729, 12.271], [2.169, 2.173, 0.803], [13.788, 1.803, 2.73]]}}, "structure_relaxed_by_dft": {"cubic_cell_side_angstrom": 15.364, "positions_angstrom": {"Si": [[10.766, 7.922, 7.985], [6.708, 14.309, 13.262], [6.05, 4.038, 12.968], [4.694, 1.41, 5.409], [3.131, 13.783, 14.471], [14.23, 2.18, 14.082], [12.152, 14.313, 10.151], [3.745, 8.935, 5.313], [2.155, 10.712, 13.045], [9.837, 12.508, 2.676], [7.846, 6.211, 0.322], [1.625, 7.194, 2.707], [15.017, 5.14, 1.087], [10.125, 8.109, 2.335], [5.706, 5.939, 11.604], [4.937, 8.475, 8.212], [12.823, 8.779, 7.28], [1.286, 3.711, 8.54], [3.808, 12.353, 12.722], [12.963, 6.126, 0.447], [10.244, 0.811, 3.568], [11.627, 11.292, 9.459], [2.629, 10.626, 4.199], [4.665, 8.048, 11.978], [0.97, 13.9, 11.426], [2.687, 1.886, 6.491], [7.837, 7.705, 13.872], [13.526, 5.577, 8.739], [7.969, 2.547, 4.94], [8.77, 0.868, 11.773], [1.437, 15.081, 13.41], [2.499, 12.413, 0.95], [10.321, 9.103, 4.474], [2.179, 1.971, 13.607], [2.114, 14.156, 4.362], [15.077, 2.841, 0.767], [11.061, 9.354, 0.572]], "Te": [[12.499, 10.16, 5.189], [7.599, 7.973, 2.148], [5.526, 9.776, 10.286], [0.416, 3.381, 12.524], [6.838, 4.743, 4.399], [0.77, 13.722, 2.251], [0.803, 0.777, 5.226], [4.602, 14.631, 4.07], [0.563, 9.384, 3.426], [4.307, 2.327, 12.204], [4.321, 11.555, 2.513], [5.92, 9.786, 6.285], [8.369, 3.406, 11.972], [11.525, 12.438, 11.73], [11.181, 13.971, 4.295], [1.794, 12.217, 5.962], [1.553, 6.567, 0.227], [12.032, 5.592, 13.573], [9.032, 15.006, 14.014], [9.542, 7.184, 5.907], [2.489, 1.519, 9.0], [4.794, 3.134, 3.532], [7.929, 13.279, 1.391], [8.049, 6.924, 11.497], [6.058, 4.365, 0.121], [3.23, 13.288, 10.413], [0.084, 5.345, 3.54], [10.821, 1.141, 10.255], [1.834, 5.629, 10.109], [6.209, 11.815, 13.292], [5.432, 8.503, 14.34], [14.178, 3.176, 8.361], [11.275, 5.751, 2.419], [6.656, 1.635, 6.946], [6.763, 15.052, 10.829], [8.605, 10.916, 4.24], [14.601, 6.362, 10.837], [2.46, 4.386, 6.402], [11.404, 1.561, 1.45], [11.856, 11.58, 1.459], [9.53, 9.611, 13.926], [1.697, 10.169, 0.084], [5.131, 15.214, 15.085], [6.299, 6.403, 7.85], [9.26, 4.292, 1.018], [7.781, 0.915, 2.991], [14.368, 15.023, 14.203], [4.01, 7.121, 3.545], [14.178, 6.784, 6.645], [13.821, 10.065, 9.186], [11.879, 2.844, 13.486], [2.529, 8.241, 7.42], [9.59, 9.793, 9.193], [14.672, 14.935, 9.781], [5.044, 4.611, 9.551], [13.424, 8.562, 0.116], [10.451, 2.544, 5.424], [11.406, 13.299, 7.962], [11.052, 5.752, 9.285], [2.172, 8.455, 11.913], [15.315, 11.765, 12.343], [2.188, 2.214, 0.781], [13.883, 1.776, 2.741]]}}, "run_times": ["melt and quench on a learned NEP in LAMMPS, and an anneal on PET-MAD-S 1.6, 6 runs (100 atoms): 1,344 to 1,421 s each on 4 vCPUs (AMD EPYC).", "r²SCAN+rVV10 relaxation in VASP, 6 runs (100 atoms): 491 to 1,530 s each on 16 vCPUs (AMD EPYC, Intel Xeon).", "r²SCAN response to a field in VASP, 3 runs (100 atoms): 1,683 to 3,640 s each on 16 vCPUs (AMD EPYC, Intel Xeon).", "r²SCAN+rVV10 force constants in VASP, 3 runs (100 atoms): 567 to 1,135 s each on 16 vCPUs (AMD EPYC, Intel Xeon).", "r²SCAN+rVV10 elastic constants in VASP, 6 runs (100 atoms): 913 to 1,885 s each on 16 vCPUs (AMD EPYC, Intel Xeon).", "HSE06 levels in VASP, 4 runs (100 atoms): 174 to 1,545 s each on 16 vCPUs (AMD EPYC, Intel Xeon).", "r²SCAN optical spectrum in VASP, 4 runs (100 atoms): 487 to 1,063 s each on 16 vCPUs (AMD EPYC).", "r²SCAN response to a field in VASP, with no result: 118 s on 16 vCPUs (AMD EPYC)."]}